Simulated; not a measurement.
{"formula": "MnPd3Pt2", "space_group": "Cmmm", "property": "electric field gradients and quadrupole couplings", "method": {"name": "r²SCAN", "program": "our DFT code", "known_error": "These runs use our DFT code's usual PAW data, as the ground state did."}, "notes": ["The gradients are for atoms at rest. Vzz is the tensor's principal value of largest size. A coupling is the size of eQVzz/h, for the isotope's tabulated quadrupole moment Q (Stone, IAEA, INDC(NDS)-0833, 2021). A site's number counts its element's sites in the structure's order.", "Spin–orbit coupling is left out, which can move the gradients at and beside Pt. In our tests it moved some heavy elements' by next to nothing, and Bi's in Bi₂Se₃ by over half.", "We haven't compared a gradient at Pt with measurement, so the known error doesn't cover it.", "The gradients are those of the magnetic state, whose order, uneven filling of the orbitals or slight distortion can give a site a gradient or an asymmetry that the structure's symmetry forbids. Where it makes a site's atoms differ, the largest is given. An NQR line leaves out the hyperfine field of that order, which would split it.", "The remaining notes are on the crystal's structure and ground state.", "r²SCAN can give a metal moments that are too large, or that the real one lacks, and can choose the wrong order."], "caution": "Some of these results are doubtful; see the notes after them.", "values": {"sites": {"Mn": {"Vzz_1e21_V_per_m2": -0.62, "asymmetry": 0.72, "isotope": "55Mn", "quadrupole_coupling_size_MHz": 4.94, "highest_NQR_line_MHz": 1.37}, "Pd1": {"Vzz_1e21_V_per_m2": 2.3, "asymmetry": 0.27, "isotope": "105Pd", "quadrupole_coupling_size_MHz": 36.8, "highest_NQR_line_MHz": 10.9}, "Pd2": {"Vzz_1e21_V_per_m2": 1.02, "asymmetry": 0.77, "isotope": "105Pd", "quadrupole_coupling_size_MHz": 16.3, "highest_NQR_line_MHz": 4.48}, "Pt": {"Vzz_1e21_V_per_m2": 1.21, "asymmetry": 0.26, "Vzz_axis": "along b"}}}, "structure": {"cell": {"a": 3.877, "b": 11.767, "c": 3.924}, "sites": [["Mn", "2a", 0, 0, 0], ["Pd", "2c", 0.5, 0, 0.5], ["Pd", "4i", 0, 0.3365, 0], ["Pt", "4j", 0, 0.1659, 0.5]], "relaxed_in": "r²SCAN", "starting_structure": "a guess, made by putting other elements into another crystal's structure, and relaxing or resizing it with learned potentials"}, "ground_state": {"method": "r²SCAN", "program": "our DFT code", "energy_above_hull_meV_per_atom": 8, "magnetic_order": "antiferromagnetic"}, "notes_on_the_results": {"notes": ["At Pt, a coarser mesh of k-points changes the gradient by 6%.", "By Löwdin's projections in our DFT code, Pt's d orbitals hold 9.05 electrons, and dxy + dx²−y² − (dxz + dyz)/2 − dz² is 0.00, with z along the axis of Vzz. These counts move charge from anions to cations, so they compare only between sites with like neighbours, and to about 0.03 electron. A positive imbalance makes Vzz more positive, but uneven p orbitals, which aren't counted, often outweigh it.", "The gradient at Pd1, Pd2 and Pt is what is left of large parts that cancel. In our repeats of gradients over 0.3 × 10²¹ V/m² that passed our other checks, our DFT code's and VASP's sizes differed by over a quarter at 3 of 36 sites of Pd.", "At Mn, Pd1 and Pd2, a coarser mesh of k-points may change the gradient by up to a quarter, or by 0.04 × 10²¹ V/m² where it is small."]}, "run_times": {"this_property": ["Our DFT code, r²SCAN single point with electric field gradients (12 atoms, 1,056 k-points, spin-polarised): 85 s on 16 vCPUs (Intel Xeon).", "Our DFT code, r²SCAN single point with electric field gradients on a coarser k-mesh as a check (12 atoms, 486 k-points, spin-polarised): 55 s on 4 vCPUs (Intel Xeon).", "Our DFT code, r²SCAN single point (12 atoms, 486 k-points, spin-polarised): 37 s on 16 vCPUs (AMD EPYC).", "Together these used 36 vCPU-minutes."]}}